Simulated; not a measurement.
{"formula": "InNbS2", "space_group": "P-6m2", "property": "orbital make-up of the electronic states", "method": {"name": "r²SCAN, with Löwdin's projections of the states", "program": "our DFT code", "known_error": "In our tests on 61 crystals, our DFT code and VASP agreed within 0.05 eV on a centre and 1 point on a share nine times in ten, but another choice of orbitals often changes a share by 10 to 60% of itself, and typically moves a centre by 0.1 eV, or by 0.3 for an early metal's d and 0.7 for a metal's p."}, "notes": ["Our DFT code projects the states on free atoms' orbitals, made orthogonal by Löwdin's method, and our own script averages over energy, so counts and shares are approximate.", "A shell's centre is the mean energy of the middle 80% of its filled states, over all its element's atoms, and its marks are the means around their 10% and 90% points. Its count includes its share of the bonds, so a formally empty shell has one too.", "Energies are from the Fermi level, and states are counted down to −17 eV. A shell may have gaps between its marks, so its centre is a mean and needn't be a level. Weight in a distant band can pull a mark far out, and the centre too.", "Densities of states are of both spins, and are converged to about 5%, except beside narrow peaks and in dips. Those at the Fermi level are averaged over about 0.1 eV, so beside a steep edge they take in its tail.", "The rest of the states lies in shells that aren't named, such as most elements' outer s, or in no orbital, as between the atoms. Most metals' empty p shells aren't projected on, so their neighbours' counts and shares take in part of that weight.", "These states are calculated without spin–orbit coupling, which would split In 5p."], "structure": {"cell": {"a": 3.361, "c": 8.244}, "sites": [["In", "1a", 0, 0, 0], ["Nb", "1b", 0, 0, 0.5], ["S", "2h", "1/3", "2/3", 0.3106]], "relaxed_in": "r²SCAN", "starting_structure": "a calculated one from the Materials Project"}, "values": {"filled_shells": {"In 5s": {"electrons_per_atom": 1.5, "centre_eV": -4.28, "lower_mark_eV": -7.6, "upper_mark_eV": -1.7}, "In 5p": {"electrons_per_atom": 1.3, "centre_eV": null, "lower_mark_eV": null, "upper_mark_eV": -0.9}, "Nb 4d": {"electrons_per_atom": 4.2, "centre_eV": null, "lower_mark_eV": null, "upper_mark_eV": -0.6}, "S 3p": {"electrons_per_atom": 4.4, "centre_eV": -3.97, "lower_mark_eV": -6.0, "upper_mark_eV": -2.1}}, "states_at_the_fermi_level_per_eV_per_atom": 0.4, "mean_states_per_eV_per_atom_in_ranges_from_the_fermi_level": {"−1.5 to 0 eV": 0.35, "−0.3 to 0 eV": 0.21, "0 to 0.3 eV": 0.4, "0 to 1.5 eV": 0.23}, "shares_at_the_fermi_level_percent": {"Nb 4d": 35, "In 5p": 35, "S 3p": 21, "In 5s": 3, "the rest": 6}, "states_at_the_fermi_level_per_eV_per_atom_of_its_element": {"In 5s": 0.054, "In 5p": 0.56, "Nb 4d": 0.56, "S 3p": 0.17}}, "ground_state": {"method": "r²SCAN", "program": "our DFT code", "energy_above_hull_meV_per_atom": 38, "magnetic_order": "none"}, "notes_on_the_results": {"notes": ["Part of In 5p lies far down, among the s bands, which pull its lower mark down to −12.3 eV, and can pull its centre too, which comes out at −5.04 eV, so neither is given as a value.", "Part of Nb 4d lies far down, among the s bands, which pull its lower mark down to −9.2 eV, and can pull its centre too, which comes out at −3.17 eV, so neither is given as a value.", "Within 1.5 eV of the Fermi level the density of states, per eV and atom and averaged over about 0.1 eV, is highest (0.86) at −0.85 eV. It stays above half of that from −1.03 to −0.58 eV. Within 1.5 eV of the Fermi level it is lowest (0.093) at −1.25 eV.", "The remaining notes are on the crystal's structure and ground state.", "The crystal lies 38 meV per atom above another structure of this formula, one from the Materials Project in space group P-6m2 too but with its atoms arranged differently."]}, "run_times": {"this_property": ["Our DFT code, r²SCAN single point with density of states (4 atoms, 720 k-points, 3,872-point k-mesh for the density of states): 22 s on 4 vCPUs (AMD EPYC)."]}}